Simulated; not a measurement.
{"material": "amorphous SiO₂/largely crystalline HfO₂ with an oxide layer of 50% Sr and 50% Y", "family": "dipole layers between amorphous silica and largely crystalline hafnia", "design": {"dopant": "Sr", "codopant": "Y", "share": 50}, "added_cations_1e14_per_cm2": {"Sr": 3.63, "Y": 3.63}, "method": "Learned potentials made this structure. NEP89 quenched the two films, and PET-MAD relaxed them, and then, with every mass set to 25 u, melted the middle of the stack at 5000 K, held it at 3200 K for 4.5 ps, cooled it to 1400 K in 9 ps and then to 100 K, and relaxed it. r²SCAN at 500 eV (PAW, Γ point, dipole correction) then relaxed it for up to 12 steps, towards 0.12 eV/Å. Atoms tagged 0 stayed where the potentials put them, and those tagged 2 moved as one body. The undoped stacks' and crystalline oxides' values were calculated beforehand in the DFT code, with the same PAW files. A threshold shift is the vacuum step of a blank, which is the same stack with a layer of HfO₂, less this stack's.", "check_against_measurements": "This method missed its check: for six elements, differences between mean shifts were 0.32 V off, where 0.25 was allowed and predicting no change gives 0.44. That supports a large change's direction, and not its size. The other quantities are unchecked. Measured with Sr alone, in other stacks: the most negative of five caps of unknown dose (Kirsch et al., Applied Physics Letters, 2008), whose shifts were 0.25 to 0.6 V in size (Sivasubramani et al., VLSI Symposium 2007). Measured with Y alone, in other stacks: −0.14 V for 0.1 nm of its oxide, and −0.22 V for 0.7 nm (Zheng et al., IEEE Transactions on Electron Devices, 2022).", "limits": "There is no silicon channel, gate metal or fixed charge, and the layer was put at the interface by hand. The potentials have no explicit long-range electrostatics. PET-MAD's energies favour large dipoles more than r²SCAN's do, so it probably exaggerates differences between layers. The slab's free faces can set its gap. The melt's height is fixed by an assumed volume for each oxide, which the added thickness mostly repeats.", "note": "This is one small glass. Its step scatters from glass to glass by 0.6 to 1.2 V, depending on the layer, so only the mean of many is a prediction. A state's shares are as the DFT code divides it among the atoms, and another division would give other shares.", "zero_of_the_shifts": "The blank only adds HfO₂ to HfO₂, which should shift nothing, yet its vacuum step lies 0.26 ± 0.05 V from that of the stack with no layer, for an unknown cause. So the zero of these shifts is unsure by about that much, and those from the blank were mostly more negative than the measured ones.", "threshold_shift_of_all_cells_V": {"mean": -0.611, "standard_error": 0.078, "cells": 128, "mean_from_the_stack_with_no_layer": -0.346}, "r2SCAN": {"vacuum_step_hafnia_less_silica_eV": -1.06, "slab_gap_eV": 3.727, "highest_filled_state_shares": {"Si": 0.0, "O": 0.95, "Hf": 0.02, "Sr": 0.01, "Y": 0.02}, "lowest_empty_state_shares": {"Si": 0.0, "O": 0.45, "Hf": 0.52, "Sr": 0.02, "Y": 0.01}, "threshold_shift_V": -0.718, "largest_force_left_eV_per_angstrom": 0.201, "dopants": {"Sr": {"effective_coordination_number": 5.6, "oxygen_bond_angstrom": 2.597, "share_of_its_oxygens_on_Si": 0.6, "share_of_its_oxygens_on_Hf": 0.5}, "Y": {"effective_coordination_number": 4.96, "oxygen_bond_angstrom": 2.223, "share_of_its_oxygens_on_Si": 0.5, "share_of_its_oxygens_on_Hf": 0.56}}, "Si_O_Si_bridges": 41, "oxygens_on_one_Si": 14, "O_O_bonds": 0}, "structure_from_the_learned_potentials": {"cell_angstrom": [10.5, 10.5, 29.0], "elements": "Si O O Si O O O O O O O O O O Si O O O O Si O Si O Si O O O Si O O Si O Si Si O O O O O Si O O Si Si Si Si Si O O O O O O Si Si O O O Si Si Si Si O O O O O O Si Si O O O O O Hf O O Hf Hf O O O Hf Hf O Hf O Hf O O Hf O O O O O O O O O O Hf Hf O Hf O Hf Hf Hf O O Hf O O O O O O O O Hf O O O O O O Hf O O Hf O Hf Hf O Hf O Hf Hf Hf O O O O O Sr O O O O Sr Y Y O Sr Y Y O O O Sr", "tags": "011000001100101101111111010100100110011011101011111001101100001100000110122221121212221222111222221221211121111121112211121121211222111122212122111111111111111111", "positions_angstrom": [[5.218, 5.362, 8.06], [2.596, 6.062, 9.81], [8.647, 3.735, 9.429], [4.324, 3.213, 6.171], [1.137, 1.319, 5.987], [6.629, 0.207, 6.19], [0.399, 10.289, 8.141], [4.559, 6.758, 7.501], [3.647, 5.028, 11.981], [0.344, 0.785, 12.466], [2.836, 3.386, 5.53], [2.194, 7.564, 6.717], [0.948, 8.192, 9.959], [7.838, 1.337, 8.307], [2.228, 2.382, 9.341], [8.143, 6.38, 9.696], [4.456, 1.588, 6.3], [8.974, 8.951, 9.764], [4.386, 9.772, 10.82], [8.716, 6.045, 16.325], [5.104, 5.336, 9.676], [3.97, 10.205, 9.326], [2.909, 0.918, 9.295], [6.351, 1.6, 12.002], [0.028, 6.51, 5.569], [8.709, 7.6, 12.082], [10.154, 7.907, 7.722], [1.217, 6.663, 10.433], [5.563, 3.87, 5.295], [4.366, 4.037, 7.594], [10.376, 2.075, 11.523], [4.326, 9.26, 6.349], [7.028, 4.199, 5.997], [9.181, 5.24, 9.185], [6.539, 8.176, 10.657], [3.38, 8.829, 8.713], [7.637, 2.713, 6.205], [1.605, 9.571, 14.173], [4.777, 1.813, 12.23], [1.472, 2.885, 6.266], [3.635, 7.01, 13.743], [6.783, 0.074, 11.503], [5.764, 9.3, 11.543], [0.607, 7.782, 6.399], [2.692, 6.001, 12.986], [0.201, 0.11, 6.52], [8.129, 7.77, 10.596], [3.271, 3.444, 10.001], [10.071, 3.372, 12.36], [10.25, 6.099, 15.741], [1.963, 1.672, 14.413], [1.792, 2.91, 7.857], [9.182, 0.542, 6.209], [3.667, 4.956, 10.332], [8.084, 2.221, 9.693], [9.522, 5.233, 7.618], [7.116, 1.694, 13.43], [1.057, 2.329, 10.421], [10.381, 8.952, 8.954], [7.81, 1.194, 6.705], [5.103, 0.162, 6.742], [3.623, 8.076, 7.288], [0.03, 5.617, 10.062], [9.178, 1.446, 10.601], [5.194, 0.178, 8.349], [0.514, 9.245, 5.685], [6.644, 5.122, 7.292], [0.252, 3.848, 5.793], [9.777, 5.136, 6.031], [0.895, 0.508, 13.978], [0.63, 2.994, 16.304], [8.309, 4.967, 5.309], [7.23, 1.833, 19.886], [5.516, 8.545, 21.88], [5.517, 5.826, 21.696], [2.019, 7.081, 23.277], [2.018, 5.827, 21.696], [8.584, 5.122, 17.723], [8.79, 6.105, 19.573], [5.514, 1.825, 23.269], [7.321, 9.878, 19.718], [3.764, 0.532, 23.634], [3.863, 9.946, 20.107], [7.265, 9.663, 22.166], [0.266, 4.418, 22.183], [2.013, 3.3, 21.887], [3.978, 8.232, 18.085], [7.262, 2.972, 23.703], [9.012, 1.825, 23.272], [9.015, 3.304, 21.89], [7.105, 10.059, 15.822], [2.152, 3.87, 19.203], [2.912, 3.544, 17.34], [7.265, 8.227, 23.699], [2.009, 0.577, 21.682], [9.02, 5.832, 21.702], [9.012, 0.578, 21.683], [2.018, 8.547, 21.879], [3.254, 8.151, 16.27], [0.263, 2.972, 23.705], [5.514, 0.574, 21.681], [7.151, 4.562, 19.899], [3.765, 4.415, 22.176], [2.046, 0.232, 19.418], [9.393, 2.281, 18.609], [5.437, 5.937, 19.581], [3.767, 8.229, 23.698], [1.617, 6.891, 19.779], [7.565, 3.12, 18.364], [9.838, 1.593, 16.647], [8.462, 7.581, 16.856], [0.438, 4.836, 20.061], [5.516, 7.079, 23.278], [5.494, 9.547, 18.006], [3.801, 7.124, 19.846], [1.459, 2.116, 19.5], [7.262, 0.531, 23.638], [3.769, 5.784, 23.65], [3.901, 4.403, 20.036], [3.64, 1.056, 18.317], [8.09, 2.534, 16.389], [3.766, 9.664, 22.162], [1.266, 0.495, 17.283], [1.908, 5.81, 18.168], [7.266, 5.784, 23.656], [4.153, 0.63, 15.545], [9.016, 8.55, 21.888], [0.189, 10.082, 20.096], [8.964, 0.601, 19.647], [5.516, 3.299, 21.884], [0.274, 5.785, 23.659], [2.012, 1.825, 23.27], [2.033, 8.648, 18.686], [5.492, 0.667, 19.336], [2.755, 1.661, 16.576], [10.235, 7.399, 19.388], [0.267, 9.666, 22.164], [0.261, 0.53, 23.639], [9.018, 7.082, 23.284], [7.454, 9.159, 17.507], [7.265, 4.418, 22.181], [5.936, 2.079, 17.797], [3.763, 2.973, 23.699], [0.27, 8.228, 23.698], [5.135, 6.524, 17.679], [5.551, 8.993, 13.102], [0.636, 8.68, 16.635], [6.793, 2.456, 10.661], [7.131, 7.132, 19.5], [9.106, 10.295, 17.726], [2.095, 4.891, 14.01], [8.151, 9.846, 13.545], [1.527, 4.886, 16.153], [3.744, 9.195, 14.432], [10.054, 0.444, 14.944], [9.496, 5.474, 13.175], [3.413, 2.963, 13.325], [6.151, 1.696, 15.483], [7.716, 5.632, 15.152], [4.708, 3.417, 14.908], [1.449, 6.585, 12.069], [5.305, 5.734, 15.335]]}, "structure_after_r2SCAN": {"cell_angstrom": [10.5, 10.5, 29.0], "elements": "Si O O Si O O O O O O O O O O Si O O O O Si O Si O Si O O O Si O O Si O Si Si O O O O O Si O O Si Si Si Si Si O O O O O O Si Si O O O Si Si Si Si O O O O O O Si Si O O O O O Hf O O Hf Hf O O O Hf Hf O Hf O Hf O O Hf O O O O O O O O O O Hf Hf O Hf O Hf Hf Hf O O Hf O O O O O O O O Hf O O O O O O Hf O O Hf O Hf Hf O Hf O Hf Hf Hf O O O O O Sr O O O O Sr Y Y O Sr Y Y O O O Sr", "tags": "011000001100101101111111010100100110011011101011111001101100001100000110122221121212221222111222221221211121111121112211121121211222111122212122111111111111111111", "positions_angstrom": [[5.218, 5.362, 8.06], [2.535, 6.015, 9.691], [8.648, 3.762, 9.419], [4.324, 3.213, 6.171], [1.137, 1.319, 5.987], [6.629, 0.207, 6.19], [0.399, 10.289, 8.141], [4.559, 6.758, 7.501], [3.676, 5.1, 11.871], [0.353, 0.664, 12.272], [2.836, 3.386, 5.53], [2.194, 7.564, 6.717], [0.952, 8.195, 9.938], [7.838, 1.337, 8.307], [2.238, 2.377, 9.324], [8.099, 6.4, 9.632], [4.456, 1.588, 6.3], [8.962, 8.97, 9.725], [4.38, 9.79, 10.824], [8.716, 6.319, 15.983], [5.106, 5.348, 9.664], [3.967, 10.207, 9.323], [2.9, 0.911, 9.285], [6.366, 1.631, 11.897], [0.028, 6.51, 5.569], [8.65, 7.613, 12.009], [10.154, 7.907, 7.722], [1.203, 6.66, 10.385], [5.563, 3.87, 5.295], [4.366, 4.037, 7.594], [10.392, 2.038, 11.475], [4.326, 9.26, 6.349], [7.028, 4.199, 5.997], [9.155, 5.266, 9.167], [6.51, 8.211, 10.55], [3.38, 8.829, 8.713], [7.637, 2.713, 6.205], [1.59, 9.457, 13.991], [4.799, 1.83, 12.16], [1.472, 2.885, 6.266], [3.789, 7.23, 13.408], [6.808, 0.137, 11.331], [5.814, 9.357, 11.467], [0.607, 7.782, 6.399], [2.797, 6.153, 12.856], [0.201, 0.11, 6.52], [8.093, 7.795, 10.524], [3.291, 3.425, 10.004], [10.166, 3.294, 12.397], [10.146, 6.224, 15.183], [2.132, 1.519, 14.078], [1.792, 2.91, 7.857], [9.182, 0.542, 6.209], [3.646, 4.968, 10.248], [8.08, 2.252, 9.658], [9.522, 5.233, 7.618], [7.176, 1.756, 13.285], [1.057, 2.364, 10.381], [10.381, 8.952, 8.954], [7.81, 1.194, 6.705], [5.103, 0.162, 6.742], [3.623, 8.076, 7.288], [-0.025, 5.642, 10.078], [9.163, 1.481, 10.564], [5.194, 0.178, 8.349], [0.514, 9.245, 5.685], [6.644, 5.122, 7.292], [0.252, 3.848, 5.793], [9.777, 5.136, 6.031], [0.968, 0.419, 13.758], [0.856, 3.169, 15.75], [8.309, 4.967, 5.309], [7.454, 2.254, 19.514], [5.729, 9.051, 21.551], [5.73, 6.332, 21.367], [2.232, 7.586, 22.948], [2.232, 6.333, 21.367], [8.85, 5.424, 17.403], [9.096, 6.463, 19.235], [5.727, 2.331, 22.94], [7.531, 10.284, 19.543], [3.977, 1.038, 23.305], [4.041, 10.452, 19.796], [7.478, 10.169, 21.837], [0.48, 4.924, 21.854], [2.226, 3.806, 21.558], [4.176, 8.643, 17.714], [7.476, 3.478, 23.374], [9.226, 2.331, 22.943], [9.229, 3.809, 21.562], [7.247, 10.201, 15.709], [2.352, 4.333, 18.939], [2.952, 3.993, 17.074], [7.478, 8.733, 23.371], [2.222, 1.082, 21.354], [9.233, 6.337, 21.373], [9.226, 1.084, 21.354], [2.231, 9.053, 21.55], [3.414, 8.218, 15.965], [0.477, 3.478, 23.376], [5.727, 1.08, 21.353], [7.378, 5.022, 19.576], [3.979, 4.921, 21.847], [2.235, 0.734, 19.074], [9.624, 2.637, 18.223], [5.688, 6.387, 19.261], [3.981, 8.734, 23.369], [1.837, 7.402, 19.448], [7.794, 3.491, 17.976], [10.047, 1.848, 16.316], [8.682, 7.873, 16.489], [0.564, 5.302, 19.744], [5.73, 7.585, 22.95], [5.71, 9.945, 17.818], [4.032, 7.587, 19.481], [1.61, 2.601, 19.212], [7.476, 1.036, 23.31], [3.982, 6.29, 23.322], [4.143, 4.886, 19.703], [3.842, 1.608, 18.037], [8.272, 2.753, 16.049], [3.98, 10.169, 21.833], [1.467, 0.886, 17.022], [2.022, 6.255, 17.872], [7.48, 6.29, 23.327], [4.286, 0.604, 15.508], [9.23, 9.056, 21.559], [0.414, 10.528, 19.78], [9.172, 1.004, 19.326], [5.73, 3.805, 21.555], [0.487, 6.29, 23.33], [2.226, 2.331, 22.941], [2.266, 9.097, 18.353], [5.663, 1.112, 19.04], [3.015, 2.058, 16.207], [10.435, 7.857, 18.983], [0.481, 10.171, 21.835], [0.474, 1.036, 23.31], [9.232, 7.588, 22.955], [7.656, 9.335, 17.444], [7.479, 4.923, 21.852], [6.112, 2.517, 17.474], [3.977, 3.479, 23.371], [0.484, 8.734, 23.369], [5.4, 6.95, 17.374], [5.712, 9.124, 13.043], [0.699, 9.007, 16.448], [6.776, 2.539, 10.586], [7.447, 7.579, 19.004], [9.272, 10.559, 17.49], [2.391, 5.086, 13.999], [8.214, 9.818, 13.481], [1.423, 5.186, 15.937], [3.79, 9.378, 14.191], [10.176, 0.485, 14.777], [9.24, 5.404, 12.965], [3.327, 3.017, 13.054], [6.268, 1.698, 15.337], [7.509, 5.839, 15.045], [4.413, 3.219, 14.858], [1.472, 6.597, 11.997], [5.056, 5.824, 15.255]]}, "run_times": ["melt and quench of 2 cells with the learned potential PET-MAD, 64 runs (162 atoms): 1,998 to 7,492 s each on 4 vCPUs (AMD EPYC, Intel Xeon).", "r²SCAN relaxation, 128 runs (162 atoms): 122 to 1,138 s each on 16 vCPUs (AMD EPYC, Intel Xeon).", "HSE06 single point, 4 runs (162 atoms): 464 to 1,174 s each on 16 vCPUs (AMD EPYC, Intel Xeon)."]}